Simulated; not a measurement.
{"formula": "GaAs", "space_group": "Pa-3", "property": "Seebeck coefficient against doping and temperature", "of": {"carriers": "electrons"}, "method": {"name": "Boltzmann equation at a constant relaxation time, on r²SCAN's bands with spin–orbit coupling", "program": "The DFT code and BoltzTraP2 26.3.1", "known_error": "In our tests on six undoped semimetals at 300 K, it had the wrong sign in four, and missed the measured coefficients by 9 to 177 μV/K. In later tests with the DFT code on ScAs and WSi₂, whose bands overlap by over 1 eV, it had the right signs, and missed their small coefficients by up to 7 μV/K. In our tests on 18 doped crystals with gaps under 1 eV in r²SCAN, it missed 76 measured coefficients by 24 μV/K in the median, and nine in ten by under 100."}, "notes": ["BoltzTraP2 interpolated the bands from 61 k-points that symmetry leaves distinct, and misses further points near the edges by about 2 meV.", "The undoped values hang on the gap, and the coefficient above all on the assumption that electrons and holes have the same relaxation time.", "Each mass is that of one parabolic band with as many electrons and the same conductivity or Seebeck coefficient. Those are of the electrons alone, and count the undoped crystal's own among them.", "While one sign of carrier conducts, the coefficient depends on how the relaxation time changes with energy, and not on its length. The second set of values has scattering in proportion to the density of states, which in doped crystals missed measurements by more, nearly always falling short, and sometimes had the wrong sign.", "Doping only moves the Fermi level in the static crystal's bands, which is crude at 10²¹ per cm³. Phonon drag and polarons are left out, and whether the crystal can be so doped or so heated isn't calculated."], "caution": "Some of these results are doubtful; see the notes after them.", "structure": {"cell": {"a": 6.961}, "sites": [["Ga", "8c", 0.1573, 0.1573, 0.1573], ["As", "8c", 0.3574, 0.3574, 0.3574]], "relaxed_in": "r²SCAN", "starting_structure": "a calculated one from the Open Quantum Materials Database"}, "values": {"net_doping_per_cm3": [1e+18, 1e+19, 1e+20, 1e+21], "seebeck_coefficient_microvolt_per_K": {"300 K": [-87, -53, -74, null], "600 K": [-82, -118, -129, null], "900 K": [-105, -142, -168, null]}, "seebeck_coefficient_with_scattering_by_density_of_states_microvolt_per_K": {"300 K": [-59, -4, 11, null], "600 K": [-55, -20, 29, null], "900 K": [-48, -34, 21, null]}, "conductivity_over_relaxation_time_1e18_per_ohm_m_s": {"300 K": [0.64, 2.3, 14, null], "600 K": [1.4, 2.3, 13, null], "900 K": [2.8, 3.3, 12, null]}, "undoped_seebeck_coefficient_microvolt_per_K": {"300 K": -73, "600 K": -73, "900 K": -99}, "undoped_seebeck_coefficient_with_scattering_by_density_of_states_microvolt_per_K": {"300 K": -74, "600 K": -59, "900 K": -50}, "undoped_conductivity_over_relaxation_time_1e18_per_ohm_m_s": {"300 K": 0.53, "600 K": 1.4, "900 K": 2.8}, "undoped_carriers_of_each_sign_per_cm3": {"300 K": 1.3e+18, "600 K": 4.8e+18, "900 K": 1.3e+19}, "fermi_level_above_the_conduction_band_bottom_eV": {"300 K": [0.07, 0.2, 0.42, null], "600 K": [0.11, 0.18, 0.39, null], "900 K": [0.13, 0.16, 0.35, null]}, "conductivity_mass_in_electron_masses": {"300 K": [0.082, 0.12, 0.21, null], "600 K": [0.12, 0.14, 0.22, null], "900 K": [0.17, 0.18, 0.24, null]}, "seebeck_mass_in_electron_masses": {"300 K": [0.064, 0.083, 0.55, null], "600 K": [0.097, 0.13, 0.54, null], "900 K": [0.22, 0.25, 0.53, null]}, "highest_power_factor_over_relaxation_time_1e10_W_per_m_K2_s": {"300 K": 9.6, "600 K": 28, "900 K": 44}, "doping_at_that_power_factor_per_cm3": {"300 K": 2e+20, "600 K": 2e+20, "900 K": 3e+20}, "seebeck_coefficient_at_that_power_factor_microvolt_per_K": {"300 K": -60, "600 K": -99, "900 K": -125}, "with_a_coefficient_of_at_least_100_microvolt_per_K": {"highest_power_factor_over_relaxation_time_1e10_W_per_m_K2_s": {"600 K": 28}, "doping_at_that_power_factor_per_cm3": {"600 K": 2e+20}, "seebeck_coefficient_at_that_power_factor_microvolt_per_K": {"600 K": -101}}, "gap_of_these_bands_eV": 0.0}, "ground_state": {"method": "r²SCAN", "program": "dft", "energy_above_hull_meV_per_atom": 164, "magnetic_order": "none"}, "notes_on_the_results": {"notes": ["The undoped crystal's own electrons and holes change the coefficient by 10 μV/K or more up to 10¹⁸ per cm³ at 300 K, up to 10¹⁹ at 600 K and up to 10¹⁹ at 900 K, and the second set's often at heavier doping and lower temperature too. Those values hang on the gap, and on giving electrons and holes the same relaxation time. r²SCAN can close a real gap.", "The bands have next to no gap or overlap, against a gap or overlap of under 0.05 eV without spin–orbit coupling. A narrow gap or an overlap can change much with the method, and these results with it.", "Within 0.3 eV of their bottom, the conduction bands have minima at Γ (one valley).", "If the real crystal has a gap, even HSE06 may leave it too narrow or closed, since the structure was relaxed without one, which can move the bonds that set it.", "A null Seebeck coefficient at one doping is where the Fermi level would lie over 0.5 eV beyond the gap, which wasn't calculated.", "The highest power factor is sought among the dopings of 10¹⁷ to 10²¹ per cm³ that give the coefficient the carriers' own sign, and leave the Fermi level within 0.5 eV of the gap. At 300 K it is still rising at one of those limits. At 300 and 600 K its coefficient is under 100 μV/K in size, so the carriers' own conduction of heat would leave a poor thermoelectric.", "The remaining notes are on the crystal's structure and ground state.", "The crystal lies 164 meV per atom above another structure of this formula, a measured one (COD 9008845) in space group F-43m.", "The ground state's bands, in r²SCAN, touch or overlap only slightly, and that functional can close a real gap."]}, "run_times": {"this_property": ["r²SCAN+SOC single point with band energies, 4 runs (16 atoms, 250 k-points): from 23 s (bands at 11 k-points) to 45 s (bands at 49 k-points) on 16 vCPUs (AMD EPYC), summing to 2.1 min.", "BoltzTraP2, band interpolation and Boltzmann transport (16 atoms, 7 bands, 61 irreducible k-points): 4 s on 4 vCPUs (AMD EPYC).", "BoltzTraP2, band interpolation and search for valleys (16 atoms, 7 bands, 61 irreducible k-points): 5 s on 4 vCPUs (AMD EPYC).", "Together these used 35 vCPU-minutes."]}}